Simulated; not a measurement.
{"formula": "YCoGeH", "space_group": "P4/nmm", "property": "altermagnetism and spin splitting", "method": {"name": "r²SCAN", "program": "dft", "known_error": "Its classing of a given order agreed with a second analysis for all 137 antiferromagnets in our tests, so it is as sure as the calculated order and structure."}, "notes": ["In the calculated order, spins are opposed in all of the Co–Co pairs at 2.75 Å and in none at 3.90 Å. The real crystal's pattern can be another."], "caution": "The crystal's structure or ground state is in some doubt; see the notes after the results.", "values": {"is_altermagnet": false, "largest_spin_moment_within_a_sphere_μB": 0.78}, "structure": {"origin_choice": 2, "cell": {"a": 3.895, "c": 7.376}, "sites": [["Y", "2c", 0.25, 0.25, 0.3356], ["Co", "2a", 0.75, 0.25, 0], ["Ge", "2c", 0.25, 0.25, 0.8262], ["H", "2b", 0.75, 0.25, 0.5]], "relaxed_in": "r²SCAN", "starting_structure": "a calculated one from the Alexandria database"}, "ground_state": {"method": "r²SCAN", "program": "dft", "energy_above_hull_meV_per_atom": 0, "magnetic_order": "antiferromagnetic"}, "notes_on_the_results": {"notes": ["It isn't an altermagnet, since an inversion takes one spin's atoms to the other's, which makes the two spins' bands the same at every k-point. None of the orders that were searched is one.", "The remaining notes are on the crystal's structure and ground state.", "DFT often gives a metal weak moments that the real one lacks, so this one's may not be real."]}}